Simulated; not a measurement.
{"material": "R-3m YOF(0001) on Fm-3m Pd(100)", "what": "A dielectric film's permittivity, and the inverse capacitance of its ideal interface, calculated in r²SCAN+rVV10", "check_against_measurements": "The interface capacitance from this method failed its check against measurements, so it is only an ideal, abrupt interface's and shouldn't be taken for a real device's. On six measured capacitors it did worse than guessing, being about 60 m²/F too low for two of amorphous Al₂O₃, for which sapphire stood in, and from 7 too low to 9 too high for the others. The permittivities were far better than guessing, but also missed the bars that were set beforehand: the static one through a few crystals with soft modes, and the electronic one narrowly.", "cell": {"method": "Both lattices are from r²SCAN+rVV10 in VASP, and the electrode is strained to fit the film. This is the pair's smallest fit, whose faces needn't be those that would grow. The learned potential PET-MAD, with D3's dispersion, relaxed 32 placings and chose the endings and how the two lie. r²SCAN+rVV10 in our DFT code then relaxed the stack to 0.01 eV/Å, within any symmetry that it nearly had, and with the electrode's last 3 Å held where that potential left it. The DFT runs have no spin. It wasn't searched for unstable modes, and nothing tests whether the two would react.", "film": {"bulk_lattice_lengths_A": [3.786, 3.786, 18.832], "atoms": 72, "thickness_between_outer_atoms_A": 23.7, "plane_at_the_interface_before_relaxing": "3 F"}, "electrode": {"bulk_lattice_lengths_A": [3.897, 3.897, 3.897], "atoms": 25, "thickness_between_outer_atoms_A": 7.9, "plane_at_the_interface_before_relaxing": "5 Pd", "strain_in_the_plane": "+1.0% and −2.9%"}, "shortest_distance_across": "2.48 Å, from the electrode's Pd to the film's F"}, "definitions": "The permittivity is along the film's normal. For a film of thickness t, 1/C per area is t/(ε ε₀) plus this one interface's inverse capacitance, and a capacitor's other interface adds its own. t counts from where the film would begin if all its atoms had the density of its middle, and each Å by which that plane is moved into the film adds 11.29/ε m²/F. A negative value only means that the film acts thinner than t. The added oxide thickness is the same quantity in Å of SiO₂. The electrode's imperfect screening is included. A small part of that, the Fermi level's rise within its bands, was worked out from its levels outside the program. Here t counts from 1.55 Å above the electrode's highest atom. Our DFT code's own output counts t from the input's dielectric_boundary, midway between the two sides, and lacks that small part, so it prints another value.", "with_relaxed_ions": {"method": "r²SCAN+rVV10, on 7×3 k-points with 0.15 eV of Gaussian smearing. A charged sheet over the film draws in 3×10¹² electrons per cm², and the values come from a straight line through the potential's change in the film. The ions relax in its field, at 0 K, with the film free along its normal and in shear but clamped in its plane. Constant forces cancel those that the first relaxation left.", "program": "Our DFT code (PAW, 500 eV)", "known_error": "The permittivity was a median of 4% from measurements at room temperature, on 39 crystals, but four of the five measured above 30 came out 18 to 110% too high. The inverse capacitance failed its check, and in trials on about 40 stacks a thicker film, a tighter relaxation or an electrode's finer k-mesh moved it by up to 0.8 m²/F, but for one that then fell into another structure.", "warnings": ["Some of these results are doubtful; see the notes after them."], "errors_from_the_lines_bend_and_any_leak_alone": {"permittivity": 0.8, "inverse_capacitance_m2_per_F": 1.0}, "static_permittivity": 11.3, "inverse_interface_capacitance_m2_per_F": 1.2, "added_oxide_thickness_A": 0.4, "notes_on_the_results": {"warnings": ["The gate stack's results may be inaccurate because the permittivity varies by 7.4% near the middle of the film. Use a thicker film of one material."]}}, "with_frozen_ions": {"method": "r²SCAN+rVV10, on 7×3 k-points with 0.15 eV of Gaussian smearing. A charged sheet over the film draws in 3×10¹² electrons per cm², and the values come from a straight line through the potential's change in the film. The ions are frozen.", "program": "Our DFT code (PAW, 500 eV)", "known_error": "The permittivity was 5% too high on average, against 36 measured crystals. This inverse capacitance wasn't compared with measurements. A k-mesh twice as fine moved it by up to 0.3 m²/F on ten electrodes. VASP repeated it within 0.5 on five of the six stacks that had a value in both codes.", "warnings": ["Some of these results are doubtful; see the notes after them."], "why_null": "The inverse capacitance's own estimated error is 1.7 m²/F.", "errors_from_the_lines_bend_and_any_leak_alone": {"permittivity": 0.1, "inverse_capacitance_m2_per_F": 2.0}, "electronic_permittivity": 3.11, "inverse_interface_capacitance_m2_per_F": null, "added_oxide_thickness_A": null, "notes_on_the_results": {"warnings": ["The gate stack's results may be inaccurate because the permittivity varies by 3.6% near the middle of the film. Use a thicker film of one material."]}}, "bulk_crystal": {"method": "The dielectric response of the film's bulk crystal in r²SCAN+rVV10, along the film's normal, at 0 K and in a fixed cell", "program": "our DFT code", "known_error": "Against measurements, the electronic value was 5% too high on average (41 crystals). The static one was a median of 5% off (43), but up to 60% too high where a mode is soft, and over three times too high in rutile.", "pressure_at_this_lattice_GPa": 0.0, "static_permittivity": 11.3, "electronic_permittivity": 3.11}, "structure": {"about": "As relaxed above. The first 72 atoms are the film's.", "cell_in_the_plane_A": [[3.786, 0.0], [-1.893, 9.836]], "symbols": "F Y O O Y F F Y O O Y F F Y O O Y F F Y O O Y F F Y O O Y F F Y O O Y F F Y O O Y F F Y O O Y F F Y O O Y F F Y O O Y F F Y O O Y F F Y O O Y F Pd Pd Pd Pd Pd Pd Pd Pd Pd Pd Pd Pd Pd Pd Pd Pd Pd Pd Pd Pd Pd Pd Pd Pd Pd", "positions_A": "0.47 2.02 39.86; 2.36 3.11 38.80; 2.36 0.92 38.23; 2.36 3.11 36.55; 2.36 0.92 35.99; 0.47 2.02 34.94; 2.36 0.92 33.58; 0.47 2.02 32.53; 0.47 -0.17 31.98; 0.47 2.02 30.26; 2.36 3.11 29.71; 2.36 0.92 28.66; 2.36 3.11 27.30; 2.36 0.92 26.26; 0.47 2.02 25.70; 2.36 0.92 23.98; 0.47 2.02 23.43; 0.47 -0.17 22.39; 0.46 2.02 21.02; 2.36 3.11 19.98; 2.35 0.92 19.42; 2.36 3.11 17.73; 2.35 0.92 17.16; 0.46 2.01 16.15; 2.36 5.30 39.86; 0.47 6.39 38.80; 0.47 4.20 38.23; 0.47 6.39 36.55; 0.47 4.20 35.99; 2.36 5.30 34.94; 0.47 4.20 33.58; 2.36 5.30 32.53; 2.36 3.11 31.98; 2.36 5.30 30.26; 0.47 6.39 29.71; 0.47 4.20 28.66; 0.47 6.39 27.30; 0.47 4.20 26.26; 2.36 5.30 25.70; 0.47 4.20 23.98; 2.36 5.30 23.43; 2.36 3.11 22.39; 2.36 5.29 21.02; 0.47 6.39 19.98; 0.47 4.20 19.42; 0.47 6.39 17.73; 0.47 4.20 17.16; 2.38 5.30 16.15; 0.47 8.57 39.86; -1.43 9.67 38.80; 2.36 7.48 38.23; 0.47 -0.17 36.55; 2.36 7.48 35.99; 0.47 8.57 34.94; 2.36 7.48 33.58; 0.47 8.57 32.53; 0.47 6.39 31.98; 0.47 8.57 30.26; -1.43 9.67 29.71; 2.36 7.48 28.66; 2.36 9.67 27.30; 2.36 7.48 26.26; 0.47 8.57 25.70; 2.36 7.48 23.98; 0.47 8.57 23.43; 0.47 6.39 22.39; 0.47 8.57 21.02; 2.35 9.67 19.98; 2.36 7.48 19.42; 2.35 9.67 17.73; 2.36 7.48 17.16; 0.44 8.58 16.15; 1.46 3.27 6.00; -0.44 3.26 7.96; 1.45 3.26 9.93; -0.44 3.27 11.88; 1.46 3.27 13.83; 1.46 7.20 6.00; -0.44 7.20 7.96; 1.45 7.20 9.93; -0.44 7.20 11.88; 1.47 7.20 13.82; -0.44 5.23 6.00; 1.46 5.23 7.96; -0.45 5.23 9.92; 1.44 5.23 11.90; -0.42 5.23 13.88; 3.35 1.30 6.00; 1.46 1.30 7.96; 3.36 1.30 9.92; 1.47 1.29 11.90; 3.33 1.30 13.86; -0.44 9.17 6.00; 1.46 9.17 7.96; -0.43 9.17 9.92; 1.47 9.18 11.90; -0.45 9.17 13.88"}, "run_times": ["structure search with the learned potential PET-MAD and D3 (97 atoms): 170 s on 16 vCPUs (AMD EPYC).", "r²SCAN+rVV10 relaxation of the stack in our DFT code (97 atoms): 518 s on 16 vCPUs (AMD EPYC).", "r²SCAN+rVV10 gating of the stack with frozen ions in our DFT code (97 atoms): 670 s on 16 vCPUs (AMD EPYC).", "r²SCAN+rVV10 gating of the stack with relaxed ions in our DFT code (97 atoms): 2,008 s on 32 vCPUs (AMD EPYC).", "r²SCAN+rVV10 dielectric response of the bulk crystal in our DFT code (6 atoms): 47 s on 16 vCPUs (AMD EPYC)."]}